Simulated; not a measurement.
{"formula": "MgSeO4·H2O", "space_group": "C2/c", "property": "spin–orbit splittings at the band edges", "method": {"name": "r²SCAN with spin–orbit coupling", "program": "dft", "known_error": "In our tests on 11 semiconductors with no atom heavier than tellurium, r²SCAN's split-off energies were typically 5% under the measured ones (in Carrier and Wei, arXiv:cond-mat/0403409), while its gaps are usually too narrow, and its spin splittings have had only one test against measurement (Sakano et al., arXiv:1205.3005)."}, "notes": ["The bands, and so the gap, were made self-consistent with spin–orbit coupling, with no atom moved.", "The crystal has an inversion, which with time reversal keeps every level twofold, so no band's spins are split.", "The remaining notes are on the crystal's structure and ground state.", "The gap in r²SCAN is typically 20 to 30% too narrow, by our tests."], "structure": {"cell": {"a": 6.954, "b": 8.146, "c": 7.629, "beta": 116.55}, "sites": [["Mg", "4c", 0.25, 0.25, 0], ["H", "8f", 0.0807, 0.0514, 0.7026], ["Se", "4e", 0, 0.4162, 0.25], ["O", "4e", 0, 0.8759, 0.25], ["O", "8f", 0.0176, 0.3029, 0.0815], ["O", "8f", 0.2165, 0.4669, 0.8496]], "relaxed_in": "r²SCAN", "starting_structure": "a calculated one from the Materials Project"}, "values": {"r²SCAN_gap_without_the_coupling_eV": 4.56, "r²SCAN_gap_with_the_coupling_eV": 4.56, "valence_top_at": "Γ", "conduction_bottom_at": "Γ", "valence_spin_splitting_meV": 0, "valence_spin_splitting_coefficient_α_eV_Å": 0, "conduction_spin_splitting_meV": 0, "conduction_spin_splitting_coefficient_α_eV_Å": 0}, "ground_state": {"method": "r²SCAN", "program": "dft", "energy_above_hull_meV_per_atom": 0, "magnetic_order": "none"}, "notes_on_the_results": {"notes": ["Without the coupling, neither edge is a threefold level that lies clear of the other bands, so no split-off energy is given."]}, "run_times": {"this_property": ["r²SCAN+SOC single point with band energies (18 atoms, 48 k-points, with a search for the band edges over many further k-points): 14 s on 16 vCPUs (AMD EPYC)."]}}